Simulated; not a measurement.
{"formula": "MgHg2S3", "space_group": "Imm2", "property": "point defect", "of": {"defect": "N on S's site", "site": ["S", "2b", 0, 0.5, 0.2739]}, "method": {"name": "r²SCAN+rVV10 supercell at one k-point, searched from several starting structures in PBEsol, corrected for its size, and set against HSE06's band edges", "program": "VASP 6.6.1, with our DFT code for the band edges and the permittivity, and pydefect 0.10.1 for the correction", "known_error": "Twenty-four acceptors' levels were 0.26 eV from measured ones on average, and mostly too deep; formation energies were 0.5 eV off for Schottky and Frenkel pairs, nearly all in halides, and a like calculation of neutral oxygen vacancies was 0.8 eV off."}, "notes": ["Charges from +3 to −1 were calculated, in a supercell of 48 atoms whose images lie 10.1 Å apart. There, at one mean-value k-point, away from Γ, VASP relaxed 17 defect structures with PBEsol, and then, with r²SCAN+rVV10, the best at each charge that the defect held. A relaxation stops, often at its first step in the second functional, once it is predicted to gain under 4 meV more in the first or 8 meV in the second, and that gain is counted. One that runs out of steps may have up to 50 meV left. The size correction (after Kumagai and Oba) uses a static permittivity of 13.0 to 15.6 by axis. Of two sites it is on the one that is lowest at a charge of −1, by 0.22 eV in PBEsol. Its other charges were started only there, and on another site its levels may differ.", "The remaining notes are on the crystal's structure and ground state.", "Without spin–orbit coupling, a narrow gap in r²SCAN+rVV10 of a compound of Sb, Te, Hg or Tl can be too wide as well as too narrow."], "caution": "Some of these results are doubtful; see the notes after them.", "values": {"host_band_gap_eV": 1.54, "stable_charges": [3, 2, -1], "further_charges_may_be_stable": true, "transition_levels": [{"charges": "+3/+2", "above_valence_band_eV": 0.33, "below_conduction_band_eV": 1.2}, {"charges": "+2/-1", "above_valence_band_eV": 0.45, "below_conduction_band_eV": 1.09}], "formation_energy_with_fermi_level_at_valence_band_top_eV": {"+3": 2.64, "+2": 2.97, "+1": 3.47, "-1": 4.32}, "formation_energy_with_fermi_level_in_mid_gap_eV": 3.55, "growth_for_these_energies": {"favours_the_defect": "most", "chemical_potentials_from_elements_at_0_K_eV": {"N": -1.03, "S": -0.48}, "in_equilibrium_with": ["the phases into which the crystal would decompose, in its place", "elemental Hg", "N₂ gas at 1000 K and 1 bar", "solid HgS from the Materials Project"]}, "unpaired_electrons": {"+3": 2, "+2": 1, "-1": 0}}, "structure": {"cell": {"a": 4.125, "b": 12.313, "c": 5.781}, "sites": [["Mg", "2a", 0, 0, 0], ["Hg", "4d", 0, 0.3348, 0.0057], ["S", "2b", 0, 0.5, 0.2739], ["S", "4d", 0, 0.161, 0.2455]], "relaxed_in": "r²SCAN+rVV10", "starting_structure": "a calculated one from the Alexandria database"}, "ground_state": {"method": "r²SCAN+rVV10", "program": "our DFT code", "energy_above_hull_meV_per_atom": 54, "magnetic_order": "none"}, "notes_on_the_results": {"notes": ["Aligned by the mean electrostatic potential, HSE06's valence-band top lies 0.36 eV below r²SCAN+rVV10's, and its conduction-band bottom 0.25 eV above r²SCAN+rVV10's, whose gap is 0.93 eV with the supercell's settings. These values leave out spin–orbit coupling, which narrows the ground state's gap by 0.02 eV. Unless it is said below, a deep level stays put while those edges move, so its depth changes by that edge's shift.", "The level (+2/−1) takes more than one electron at once (negative U), and there the charge +1 lies 0.04 eV higher and 0 lies 0.40 eV higher with its hole self-trapped (and its self-interaction taken out).", "At a charge of −1, it has 2 Mg at 2.03 Å and 2 Hg at 2.18 Å, where S had 2 Mg at 2.44 Å and 2 Hg at 2.56 Å. At a charge of +2, with one unpaired electron and 62% of the atoms' spin on one N, it has 1 S at 1.64 Å and 2 Mg at 2.07 Å, where S had 2 Mg at 2.44 Å and 2 Hg at 2.56 Å (of which 2 Hg are now 3.71 to 4.44 Å away), and lies 1.4 Å off the site, and one S atom has moved 1.1 Å towards the defect's site. At a charge of +3, with two unpaired electrons and 89% of the atoms' spin on one N and one S, it has 1 S at 1.56 Å and 2 Mg at 2.11 to 2.14 Å, where S had 2 Mg at 2.44 Å and 2 Hg at 2.56 Å (of which 2 Hg are now 3.72 to 4.38 Å away), and lies 1.3 Å off the site, and one S atom has moved 1.4 Å towards the defect's site.", "At a charge of +1 it or the atoms near it can rearrange, but the best such structure that was found misses being stable by 0.04 eV where it comes nearest: it has 1 S at 1.75 Å, 2 Mg at 2.08 Å and 1 Hg at 2.24 Å, where S had 2 Mg at 2.44 Å and 2 Hg at 2.56 Å (of which 1 Hg is now 4.27 Å away), and lies 1.1 Å off the site, and one S atom has moved 1.2 Å towards the defect's site.", "These energies put the crystal 54 meV per atom above its competing phases of other formulas, so it is taken as level with them, which narrows the chemical potentials' range or fixes them.", "These further numbers aren't settled. The distortion that traps the hole costs 0.38 eV, so that its light would peak at 1.12 eV.", "With the Fermi level at the valence-band top, the formation energy is 4.27 eV at a charge of 0. By these runs that charge is never stable.", "N₂ is taken as no richer than at 1000 K and 1 bar, and all else is at 0 K. No growth is in equilibrium with so unstable a crystal. Its own atoms' chemical potentials are on average 0.05 eV higher than those that are used, and one element's may be many times that, which would shift the formation energies, but not the levels.", "The level (+3/+2) lies inside r²SCAN's own valence band, and would leave the gap if it moved with that edge to HSE06's. Each charge's spin was chosen at a k-point that splits degenerate levels, and in PBEsol unless another came close there, so a higher one may be the true one. Only the nearest neighbours are listed, so longer bonds may be left out.", "Another form of this crystal is 1 meV per atom lower, so this one may be unstable to a distortion that this supercell can't hold."]}, "run_times": {"this_property": ["Our DFT code, r²SCAN single point, 2 runs (6 atoms): 4 s (64 k-points) and 12 s (243 k-points) on 4 vCPUs (Intel Xeon 6975P-C).", "Our DFT code, r²SCAN single point with band energies (6 atoms, 144 k-points, bands at 162 k-points): 7 s on 16 vCPUs (AMD EPYC).", "Our DFT code, r²SCAN single point with band energies (6 atoms, 144 k-points, bands at 4 k-points): 7 s on 4 vCPUs (Intel Xeon Platinum 8488C).", "Our DFT code, HSE06 single point (6 atoms, 135 k-points): 48 s on 16 vCPUs (AMD EPYC).", "Our DFT code, r²SCAN single point with band energies (6 atoms, 135 k-points, bands at 4 k-points): 10 s on 4 vCPUs (AMD EPYC).", "Our DFT code, r²SCAN DFPT Γ-point phonons, permittivity and Born charges with their ground state (6 atoms, 144 k-points, 972-point k-mesh for the density and further k-points of its own for the field's response): 58 s on 16 vCPUs (AMD EPYC).", "pydefect, finite-size charge corrections, 21 runs: 2 to 4 s each on 4 vCPUs (AMD EPYC), summing to 62 s.", "Its runs, timed or not, include those on the perfect crystal, and any on an element, but not those behind its hull of competing phases."]}}